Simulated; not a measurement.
{"formula": "CaAgBi", "space_group": "P6_3/mmc", "property": "electric field gradients and quadrupole couplings", "method": {"name": "r²SCAN+rVV10", "program": "dft", "known_error": "In our tests on 74 crystals, 83 quadrupole couplings of various elements lay typically 10% from the measured ones, and within 25% four times in five, though small ones can be far off."}, "notes": ["The gradients are for atoms at rest. Vzz is the tensor's principal value of largest size. A coupling is the size of eQVzz/h, for the isotope's tabulated quadrupole moment Q (Stone, IAEA, INDC(NDS)-0833, 2021, and for Bi arXiv:2503.19488). The gradients are calculated with harder PAW data than usual, which can change the gradients at elements other than Bi by about a tenth.", "Spin–orbit coupling is left out, which can move the gradients at and beside Bi. In our tests it moved some heavy elements' by next to nothing, and Bi's in Bi₂Se₃ by over half.", "The remaining notes are on the crystal's structure and ground state.", "A real form can lie above another if it is made at high pressure or temperature. DFT can also misrank two forms, as r²SCAN puts rutile above anatase, and hcp Co above bcc."], "caution": "Some of these results are doubtful; see the notes after them.", "values": {"sites": {"Ca": {"Vzz_1e21_V_per_m2": 0.29, "asymmetry": 0.0, "isotope": "43Ca", "quadrupole_coupling_size_MHz": 0.287, "highest_NQR_line_MHz": 0.062}, "Ag": {"Vzz_1e21_V_per_m2": 11.0, "asymmetry": 0.0}, "Bi": {"Vzz_1e21_V_per_m2": -30.5, "asymmetry": 0.0, "Vzz_axis": "along c", "isotope": "209Bi", "quadrupole_coupling_size_MHz": 311, "highest_NQR_line_MHz": 51.9}}}, "structure": {"cell": {"a": 4.82, "c": 7.96}, "sites": [["Ca", "2a", 0, 0, 0], ["Ag", "2c", "1/3", "2/3", 0.25], ["Bi", "2d", "1/3", "2/3", 0.75]], "relaxed_in": "r²SCAN+rVV10", "starting_structure": "a calculated one from the Materials Project"}, "ground_state": {"method": "r²SCAN+rVV10", "program": "dft", "energy_above_hull_meV_per_atom": 44, "magnetic_order": "none"}, "notes_on_the_results": {"notes": ["By Löwdin's projections, Bi's p orbital along the axis of Vzz holds 1.51 electrons, and the two across it 1.35 each on average. These counts move charge from anions to cations, so they compare only between sites with like neighbours, and to about 0.03 electron. In our tests an imbalance of under 0.2 electron followed the gradient poorly.", "At Ca and Ag, a coarser mesh of k-points may change the gradient by up to a quarter, or by 0.04 × 10²¹ V/m² where it is small.", "The remaining notes are on the crystal's structure and ground state.", "The crystal lies 44 meV per atom above another structure of this formula, one from the Materials Project in space group P6_3mc.", "The ground state's bands, in r²SCAN+rVV10, touch or overlap only slightly, and that functional can close a real gap.", "Spin–orbit coupling takes the ground state's density of states at the Fermi level from 0.04 to 0.08 per eV per atom."]}, "run_times": {"this_property": ["r²SCAN+rVV10 single point with electric field gradients (6 atoms, 3,179 k-points, 800 eV cutoff): 22 s on 16 vCPUs (AMD EPYC).", "r²SCAN+rVV10 single point with electric field gradients (6 atoms, 1,352 k-points, 800 eV cutoff): 25 s on 4 vCPUs (AMD EPYC).", "r²SCAN+rVV10 single point (6 atoms, 700 k-points): 12 s on 4 vCPUs (AMD EPYC).", "Together these used 8.3 vCPU-minutes."]}}